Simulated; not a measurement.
{"formula": "HfZrCuZn", "space_group": "F-43m", "property": "plasma frequency and Fermi velocity", "method": {"name": "r²SCAN", "program": "The DFT code and BoltzTraP2 26.3.1", "known_error": "In our tests on 28 metals, its plasma frequencies missed the measured ones by 13% in the median and were mostly too high, most of all in the magnets Fe and FeSn, at 1.7 and 2.6 times the measured."}, "notes": ["BoltzTraP2 interpolated the bands from 356 irreducible k-points. The sums over the Fermi surface are at 300 K, without spin–orbit coupling, averaged over magnetic domains. The plasma frequency is Drude's, unscreened. All electrons are taken to have one mean free path λ, which isn't calculated. Correlations that make electrons heavier are left out.", "These are the figures of the magnetic order that is given, and can change much with that order."], "caution": "The crystal's structure or ground state is in some doubt; see the notes after the results.", "values": {"plasma_frequency_eV": 3.33, "rms_fermi_velocity_1e5_m_per_s": 3.06, "resistivity_times_mean_free_path_1e-16_ohm_m2": 14.6}, "structure": {"cell": {"a": 6.555}, "sites": [["Hf", "4a", 0, 0, 0], ["Zr", "4b", 0.5, 0.5, 0.5], ["Cu", "4c", 0.25, 0.25, 0.25], ["Zn", "4d", 0.75, 0.75, 0.75]], "relaxed_in": "r²SCAN", "starting_structure": "a calculated one from the Alexandria database"}, "ground_state": {"method": "r²SCAN", "program": "dft", "energy_above_hull_meV_per_atom": 89, "magnetic_order": "antiferromagnetic", "kind_of_order_is_decided_in_this_method": false}, "notes_on_the_results": {"notes": ["On their own k-mesh, these sums have 0.80 states per eV and atom at the Fermi level.", "The remaining notes are on the crystal's structure and ground state.", "The magnetic order is undecided, since the lowest states are too close to rank with confidence. DFT often gives a metal weak moments that the real one lacks, so this one's may not be real.", "In its magnetic order, a distortion strains the crystal by up to 0.7%, which is averaged out in the structure that is given."]}, "run_times": {"this_property": ["r²SCAN single point with band energies, 5 runs (8 atoms, 1,372 k-points, spin-polarised): from 38 s (bands at 60 k-points) to 85 s (bands at 320 k-points) on 16 vCPUs (Intel Xeon), summing to 5.5 min.", "BoltzTraP2, band interpolation and Boltzmann transport, 3 runs (8 atoms): from 5 s (12 bands, 60 irreducible k-points) to 5 s (16 bands, 356 irreducible k-points) on 4 vCPUs (AMD EPYC), summing to 15 s.", "Together these used 89 vCPU-minutes."]}}